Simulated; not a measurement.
{"formula": "CaLa3Mn4O10", "space_group": "Pc", "property": "band gap", "method": {"name": "HSE06, without phonons or spin–orbit coupling", "program": "dft", "known_error": "In our tests on 44 magnetic insulators of 3d metals, HSE06 missed the measured gap, mostly an edge of absorption, by 0.7 eV on average, and was usually too wide."}, "notes": ["Coordinates of k are in the reciprocal axes of the conventional cell.", "The remaining notes are on the crystal's structure and ground state.", "r²SCAN+U can choose the wrong magnetic order, or give one to a crystal that really has none."], "values": {"band_gap_eV": 1.8, "gap_type": "indirect", "valence_top_at": "zone-boundary point k = (0.5, 0, 0)", "conduction_bottom_at": "zone-boundary point k = (0.5, 0.5, −0.5)", "least_direct_gap_eV": 2.01, "least_direct_gap_at": "zone-boundary point k = (0.5, 0.5, −0.5)", "sizes_of_the_largest_moments_within_atomic_spheres_μB": {"Mn": 4.06}}, "structure": {"cell": {"a": 5.644, "b": 5.545, "c": 16.963, "beta": 108.89}, "sites": [["Ca", "2a", -0.0085, 0.2154, -0.0009], ["La", "2a", 0.2523, 0.22, 0.2684], ["La", "2a", 0.4599, 0.2771, 0.5006], ["La", "2a", 0.735, 0.2768, 0.7762], ["Mn", "2a", 0.0632, 0.3012, 0.6336], ["Mn", "2a", 0.3628, 0.2515, 0.8899], ["Mn", "2a", 0.6531, 0.2061, 0.1317], ["Mn", "2a", 0.8645, 0.2483, 0.3897], ["O", "2a", -0.0019, 0.3324, 0.1325], ["O", "2a", 0.0538, 0.0242, 0.868], ["O", "2a", 0.081, 0.2011, 0.5236], ["O", "2a", 0.1146, 0.457, 0.3664], ["O", "2a", 0.2952, 0.2259, 0.7501], ["O", "2a", 0.4109, 0.2913, 0.0203], ["O", "2a", 0.6006, 0.038, 0.3999], ["O", "2a", 0.6383, 0.2851, 0.2457], ["O", "2a", 0.6735, 0.4757, 0.9057], ["O", "2a", 0.7206, 0.1651, 0.6374]], "relaxed_in": "r²SCAN+U (U = 1.7 eV on Mn)", "starting_structure": "a calculated one from the Materials Project"}, "ground_state": {"method": "r²SCAN+U", "program": "dft", "energy_above_hull_meV_per_atom": 35, "band_gap_eV": 0.92, "magnetic_order": "antiferromagnetic"}, "run_times": {"this_property": ["HSE06 single point with band energies (36 atoms, 18 k-points, bands at 10 k-points, spin-polarised): 4.5 min on 32 vCPUs (Intel Xeon)."]}}